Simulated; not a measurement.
{"formula": "Cu(NO3)2·6H2O", "space_group": "P-1", "property": "band gap and magnetic moments under pressure", "method": {"name": "r²SCAN+rVV10, from cells of slightly less and more volume with the shape and atoms relaxed, at 0 K", "program": "dft", "known_error": "In our tests of r²SCAN on nine mostly stiff crystals without moments, the gap's dE/d ln V was on average 1.0 eV from the measured one and its dE/dP 7 meV per GPa, though a soft crystal's error per GPa can be many times that, and those tests say nothing of a magnet's slopes."}, "notes": ["Its molecules, chains or layers are only weakly bound to one another, so the modulus, and any slope per GPa, is rough.", "The remaining notes are on the crystal's structure and ground state.", "Without a U, the gap in r²SCAN+rVV10 of a compound with moments on an open d shell can be several times too narrow.", "r²SCAN+rVV10 can choose the wrong magnetic order, or give one to a crystal that really has none."], "caution": "Some of these results are doubtful; see the notes after them.", "structure": {"cell": {"a": 5.736, "b": 7.517, "c": 10.951, "alpha": 106.63, "beta": 94.93, "gamma": 98.7}, "sites": [["N", "2i", 0.0587, 0.2613, 0.3873], ["N", "2i", 0.2702, 0.0507, 0.1267], ["H", "2i", 0.1117, 0.7089, 0.3959], ["H", "2i", 0.1136, 0.153, 0.8839], ["H", "2i", 0.1192, 0.8793, 0.3422], ["H", "2i", 0.1686, 0.6012, 0.186], ["H", "2i", 0.2157, 0.3969, 0.1247], ["H", "2i", 0.2654, 0.5594, 0.9825], ["H", "2i", 0.3101, 0.6012, 0.643], ["H", "2i", 0.3183, 0.0168, 0.6286], ["H", "2i", 0.3619, 0.6865, 0.897], ["H", "2i", 0.3543, 0.1567, 0.5485], ["H", "2i", 0.3639, 0.0839, 0.8708], ["H", "2i", 0.4351, 0.4538, 0.3622], ["Cu", "2i", 0.3501, 0.3541, 0.7684], ["O", "2i", 0.0519, 0.7462, 0.3236], ["O", "2i", 0.1614, 0.7856, 0.6095], ["O", "2i", 0.1351, 0.4199, 0.3787], ["O", "2i", 0.1276, 0.1592, 0.1243], ["O", "2i", 0.1968, 0.8831, 0.1205], ["O", "2i", 0.1967, 0.1488, 0.3929], ["O", "2i", 0.2605, 0.5673, 0.8932], ["O", "2i", 0.2841, 0.1936, 0.8799], ["O", "2i", 0.2683, 0.5296, 0.13], ["O", "2i", 0.3976, 0.499, 0.6433], ["O", "2i", 0.415, 0.1365, 0.6288], ["O", "2i", 0.5077, 0.8921, 0.8635]], "relaxed_in": "r²SCAN+rVV10", "starting_structure": "a calculated one from the Materials Project"}, "values": {"gap_slope_with_pressure_meV_per_GPa": -0.9, "gap_slope_with_log_volume_eV": 0.02, "least_direct_gap_slope_with_log_volume_eV": 0.01, "log_moment_slope_with_log_volume": null, "hydrostatic_bulk_modulus_GPa": 22.9}, "ground_state": {"method": "r²SCAN+rVV10", "program": "dft", "energy_above_hull_meV_per_atom": 0, "band_gap_eV": 1.44, "magnetic_order": "antiferromagnetic", "kind_of_order_is_decided_in_this_method": false}, "notes_on_the_results": {"notes": ["With 2% less and more volume (steps of 0.02 in ln V), and the shape and atoms relaxed, in the same magnetic order, the pressure changes by +0.50 and −0.42 GPa, which is a bulk modulus of 22.9 GPa. Each 1% of volume changes a by 0.39%, b by 0.11% and c by 0.47%, and the angles too.", "The r²SCAN+rVV10 gap changes by +1 meV when squeezed and by +2 meV when stretched, so dE/d ln V is 0.02 eV and dE/dP is −0.9 meV per GPa. The two sides differ, so that slope is rough.", "The gap stays direct, so the least direct gap has nearly the same slope.", "The moments are too weak for a slope, at 0.041 μB per atom. From the squeezed cell to the stretched one, the integral of the spin density's size is 0.041, 0.041 and 0.041 μB per atom.", "A slope of under 1 eV in the volume is within the method's error, so even its sign is unsure.", "The remaining notes are on the crystal's structure and ground state.", "The magnetic order is undecided, since the lowest states are too close to rank with confidence."]}, "run_times": {"this_property": ["r²SCAN+rVV10 relaxation in a fixed cell, 11 runs (54 atoms, 105 k-points, spin-polarised): from 68 s (1 step) to 8.3 min (8 steps) on 16 vCPUs, summing to 51 min.", "r²SCAN+rVV10 single point with band energies, 3 runs (54 atoms, 105 k-points, bands at 78 k-points, spin-polarised): 2.7 to 4.8 min each on 16 vCPUs (Intel Xeon), summing to 11 min.", "Together these used 17 vCPU-hours."]}}